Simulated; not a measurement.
{"property": "adsorption energy", "adsorbate": "SiH3(NMe2)", "adsorbate_name": "(dimethylamino)silane", "adsorbate_formula": "C2H9NSi", "surface": "bare Nb(110)", "series": ["Adsorption of SiH3(NMe2) on the close-packed faces of bare metals, changing the metal"], "definition": "The energy of the slab with one adsorbate, less those of the relaxed clean slab and the free adsorbate, so that a negative one means binding. It has no zero-point, thermal or spin–orbit term.", "method": "Plane-wave PAW DFT, with a dipole correction and Gaussian smearing of 0.2 eV, extrapolated to none. r²SCAN+rVV10 relaxed the slabs at a cutoff of 570 eV with a Γ-centred 3×3 mesh. rev-vdW-DF2 and vdW-DF2 each relaxed the lowest structure and its references again, with no search of its own (so a looser form may be lower in it) and with the slab scaled to its own lattice, at 510 eV (570 for vdW-DF2). The free adsorbate is in a box, at Γ with 0.01 eV of smearing, relaxed from a conformer that the learned potential OrbMol chose. The DFT code's cutoffs are the middle of a smooth edge, and its single points have its search for lower electronic states. The slab's runs have no spin.", "slab": "The slab was cut from the bulk crystal, with 4 atomic layers. The lowest 2 are held at the bulk's places. Its cell has 64 Nb, and one adsorbate on one side, which is 0.81 per nm².", "search": "The learned potential PET-MAD with D3 and another learned potential proposed poses from 240 starts and 48 further moves. DFT took a few steps in 13 trials, and went on to relax 4. The search was for the whole molecule, and didn't look for its reactions, whose products may lie much lower. Starts were put in contact, so a barrier may lie between the gas and a structure here.", "known_errors": "Against 16 measured energies of NH₃ and small organic molecules on Cu, Ag, Au and Pt, r²SCAN+rVV10 failed our check. It missed them by 0.22 eV on average (31% of their mean), always binding too strongly, and changes between like cases by 0.22 eV (42%). The other methods' errors in the energies were 11% in rev-vdW-DF2, 34% in vdW-DF2 and 55% in RPBE (4 cases). None of those adsorbates had Si. Against the RPA on its own structures, on Cu, Ru, Mo and TiN, r²SCAN+rVV10 bound molecules more strongly by 0.42 eV on average (44%, in 38 cases), and atoms and radicals by 0.45 eV (12%, in 17). rev-vdW-DF2 did so by 21% and 13%. In 70 random cases, two searches that were at least as thorough as this one differed by over 0.05 eV in five (by up to 1.2 eV, or about 50%), and in a sixth only one of them found a minimum with the molecule whole. So a lower structure is missed in a few per cent or more. In 25 cases, 1.3 to 2 times the area moved the energy by 0.02 eV on average (1%), and 0.19 at most. On ten metallic faces two more held layers moved CO's and O's energies by 0.06 eV on average (2%), and by 0.13 at most.", "adsorption_energy_eV": {"r²SCAN+rVV10": -2.86, "rev-vdW-DF2": -2.52, "vdW-DF2": -1.5}, "agreement": "The 3 functionals agree on the sign. They span 1.36 eV, or 48% of r²SCAN+rVV10's value.", "lower_product_from_another_start": {"about": "So in r²SCAN+rVV10 the whole adsorbate is at best metastable. The barrier to this wasn't calculated and may be high, and other products may lie lower.", "binding": "It is split into C2H6NSi (bonded to the surface's Nb) and 3 × H (bonded to the surface's Nb). Within the adsorbate 2 Si–H and 1 C–H bonds opened.", "energy_from_the_same_zero_eV": {"r²SCAN+rVV10": -4.91, "rev-vdW-DF2": -4.26, "vdW-DF2": -2.71}}, "log10_of_the_desorption_rate_per_s": {"about": "Only an estimate, which takes the binding energy for the barrier. Its prefactor of 1e16 per second is assumed, and could be off by two or three powers of ten. Each 0.1 eV of error in the energy is about another, and r²SCAN+rVV10 mostly binds too strongly, so the true rate is probably higher, and may lie outside the range. A reaction may come first.", "150 °C": {"r²SCAN+rVV10": -18, "range_over_the_functionals": [-18, -2]}, "300 °C": {"r²SCAN+rVV10": -9, "range_over_the_functionals": [-9, 3]}}, "in_r²SCAN+rVV10": {"geometry": {"about": "A bond here is a distance within 0.4 Å of the sum of two covalent radii, or 0.3 Å with H.", "binding": "Its Si is bonded to 2 Nb of the surface; its N is bonded to 1 Nb of the surface; 2 of its H are each bonded to 1 Nb of the surface.", "bonds_to_the_surface": {"adsorbate Si (which had bonds to 3 H and 1 N) to surface Nb": {"ang": [2.64, 2.64], "bond_index_ICOBI": [0.4, 0.4]}, "adsorbate N (which had bonds to 2 C and 1 Si) to surface Nb": {"ang": [2.3], "bond_index_ICOBI": [0.4]}, "adsorbate H (which had bonds to 1 Si) to surface Nb": {"ang": [1.91, 1.91], "bond_index_ICOBI": [0.3, 0.3]}}, "height_of_its_lowest_Si_over_the_outermost_Nb_ang": 2.11, "its_most_changed_bonds_free_and_adsorbed_ang": {"Si–H": [[1.483, 1.694], [1.483, 1.69], [1.496, 1.494]], "Si–N": [[1.717, 1.856]], "C–N": [[1.45, 1.477], [1.45, 1.477]]}, "angles_free_and_adsorbed_deg": {"at its bonded N": [[112.9, 120.3, 120.3], [106.9, 115.1, 115.3]]}, "largest_move_in_the_slab_but_for_H_ang": {"Nb": 0.26}, "shortest_distance_to_its_periodic_images_ang": 7.07}, "parts_of_the_energy_eV": {"straining_the_slab": 0.24, "straining_the_adsorbate": 2.15, "joining_the_two_in_those_shapes": -5.25}, "rVV10's_term_within_the_whole_eV": -0.49, "bader_charges_e": {"net_on_the_adsorbate's_atoms": -0.98, "at_its_closest_bonds_before_and_after": {"adsorbate Si (which had bonds to 3 H and 1 N)": [2.9, 1.78], "adsorbate N (which had bonds to 2 C and 1 Si)": [-1.54, -1.46], "adsorbate H (which had bonds to 1 Si)": [-0.7, -0.65], "surface Nb": [-0.11, 0.28]}}, "dipole_of_the_free_adsorbate_debye": 1.03, "work_function_clean_and_covered_eV": [4.67, 4.12], "d_band_centre_of_the_clean_site_from_the_fermi_level_eV": {"Nb": 0.98}, "structure": {"about": "In Å, from the slab's nearest atom, with z along the outward normal.", "cell_ang": [[11.411, 0.0, 0.0], [-3.804, 10.758, 0.0], [0.0, 0.0, 28.0]], "adsorbate": ["Si 0.57 1.57 2.04", "H 1.56 2.94 1.86", "H -0.41 0.21 1.85", "H 1.10 1.19 3.38", "C -2.00 1.96 3.12", "N -0.91 2.63 2.39", "C -0.62 3.89 3.12", "H -2.90 2.59 3.10", "H -1.72 1.79 4.16", "H -2.24 1.00 2.66", "H -1.50 4.53 3.10", "H -0.36 3.67 4.16", "H 0.21 4.42 2.66"], "nearest_atoms_of_the_slab": ["Nb 0.00 0.00 0.00", "Nb 1.87 2.64 0.00", "Nb -1.13 2.78 0.11", "Nb 0.91 5.39 -0.12", "Nb -2.91 -0.01 -0.11", "Nb -3.91 2.73 -0.09", "Nb -2.00 5.42 -0.09", "Nb 2.85 -0.03 -0.08", "Nb 4.71 2.70 -0.10", "Nb 0.90 -2.70 -0.10", "Nb -1.93 -2.69 -0.10", "Nb 3.76 5.36 -0.10"]}}, "as_the_other_functionals_relaxed_it": {"rev-vdW-DF2": {"lattice_longer_by_percent": 0.0, "binding": "Its Si is bonded to 2 Nb of the surface; 2 of its H are each bonded to 1 Nb of the surface; its N is bonded to 1 Nb of the surface.", "bond_from_its_Si_to_Nb_ang": 2.64}, "vdW-DF2": {"lattice_longer_by_percent": 2.6, "binding": "Its Si is bonded to 2 Nb of the surface; 2 of its H are each bonded to 1 Nb of the surface; its N is bonded to 1 Nb of the surface.", "bond_from_its_Si_to_Nb_ang": 2.71}}, "orbital_levels_from_the_vacuum_eV": {"about": "An empty level within 1.2 eV of the vacuum is left out.", "r²SCAN+rVV10": {"free_adsorbate": {"highest_filled": -5.36}}}, "runs_below": "They are those on the slab with its adsorbate, and any that ran out of memory. The references' had like inputs, and are left out with their warnings. The first steps were stopped after six on purpose, which the DFT code can call a failure.", "run_times": ["relaxations with a learned potential, and not DFT (77 atoms): 47 s on one shared H100.", "search for poses with the learned potential PET-MAD-S 1.6.0 and D3 (77 atoms): 434 s on 16 vCPUs (Intel Xeon).", "r²SCAN+rVV10 first steps from several poses in the DFT code, 4 runs (77 atoms): 1,681 to 4,831 s each on 8 vCPUs (Intel Xeon).", "r²SCAN+rVV10 relaxation, 2 runs (77 atoms): 595 to 1,731 s each on 8 vCPUs (Intel Xeon).", "r²SCAN+rVV10 single point, 2 runs (77 atoms): 370 to 960 s each on 16 vCPUs (Intel Xeon).", "rev-vdW-DF2 relaxation, 2 runs (77 atoms): 642 to 716 s each on 8 vCPUs (Intel Xeon).", "rev-vdW-DF2 single point, 2 runs (77 atoms): 141 to 165 s each on 16 vCPUs (Intel Xeon).", "run in the DFT code that needed more memory, 2 runs: 236 to 244 s each on 8 vCPUs (Intel Xeon).", "vdW-DF2 relaxation, 2 runs (77 atoms): 719 to 1,025 s each on 16 vCPUs (Intel Xeon).", "vdW-DF2 single point, 2 runs (77 atoms): 117 to 167 s each on 16 vCPUs (Intel Xeon)."]}